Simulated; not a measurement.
{"formula": "Mg3Cu4Ge4", "space_group": "Immm", "property": "orbital make-up of the electronic states", "method": {"name": "r²SCAN, with Löwdin's projections of the states", "program": "our DFT code", "known_error": "In our tests on 61 crystals, our DFT code and VASP agreed within 0.05 eV on a centre and 1 point on a share nine times in ten, but another choice of orbitals often changes a share by 10 to 60% of itself, and typically moves a centre by 0.1 eV, or by 0.3 for an early metal's d and 0.7 for a metal's p."}, "notes": ["Our DFT code projects the states on free atoms' orbitals, made orthogonal by Löwdin's method, and our own script averages over energy, so counts and shares are approximate.", "A shell's centre is the mean energy of the middle 80% of its filled states, over all its element's atoms, and its marks are the means around their 10% and 90% points. Its count includes its share of the bonds, so a formally empty shell has one too.", "Energies are from the Fermi level, and states are counted down to −12 eV, or −17 for Ge 4s and Ge 4p. A shell may have gaps between its marks, so its centre is a mean and needn't be a level. Weight in a distant band can pull a mark far out, and the centre too.", "Densities of states are of both spins, and are converged to about 5%, except beside narrow peaks and in dips. Those at the Fermi level are averaged over about 0.1 eV, so beside a steep edge they take in its tail.", "The rest of the states lies in shells that aren't named, such as most elements' outer s, or in no orbital, as between the atoms. Most metals' empty p shells aren't projected on, so their neighbours' counts and shares take in part of that weight."], "values": {"filled_shells": {"Cu 3d": {"electrons_per_atom": 9.7, "centre_eV": -3.56, "lower_mark_eV": -4.6, "upper_mark_eV": -2.5}, "Ge 4s": {"electrons_per_atom": 1.6, "centre_eV": -8.89, "lower_mark_eV": -11.0, "upper_mark_eV": -2.9}, "Ge 4p": {"electrons_per_atom": 3.7, "centre_eV": -3.31, "lower_mark_eV": -6.3, "upper_mark_eV": -0.6}}, "states_at_the_fermi_level_per_eV_per_atom": 0.28, "mean_states_per_eV_per_atom_in_ranges_from_the_fermi_level": {"−1.5 to 0 eV": 0.37, "−0.3 to 0 eV": 0.31, "0 to 0.3 eV": 0.26, "0 to 1.5 eV": 0.22}, "shares_at_the_fermi_level_percent": {"Ge 4p": 64, "Cu 3d": 16, "Ge 4s": 5, "the rest": 15}, "states_at_the_fermi_level_per_eV_per_atom_of_its_element": {"Cu 3d": 0.13, "Ge 4s": 0.036, "Ge 4p": 0.5}}, "structure": {"cell": {"a": 4.016, "b": 6.726, "c": 12.995}, "sites": [["Mg", "2a", 0, 0, 0], ["Mg", "4j", 0.5, 0, 0.3755], ["Cu", "8l", 0, 0.3082, 0.3237], ["Ge", "4h", 0, 0.1891, 0.5], ["Ge", "4i", 0, 0, 0.2218]], "relaxed_in": "r²SCAN", "starting_structure": "a calculated one from the Alexandria database"}, "ground_state": {"method": "r²SCAN", "program": "our DFT code", "energy_above_hull_meV_per_atom": 58, "magnetic_order": "none"}, "notes_on_the_results": {"notes": ["Within 1.5 eV of the Fermi level the density of states, per eV and atom and averaged over about 0.1 eV, is highest (0.47) at −1.00 eV. Within 1.5 eV of the Fermi level it is lowest (0.19) at +1.35 eV."]}, "run_times": {"this_property": ["Our DFT code, r²SCAN single point with density of states (11 atoms, 9×9×9 k-mesh, 17×17×17 k-mesh for the density of states): 61 s on 16 vCPUs (AMD EPYC)."]}}